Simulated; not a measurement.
{"formula": "MnNi3", "space_group": "Pmmn", "property": "optical response and colour of a metal", "method": {"name": "r²SCAN", "program": "dft", "known_error": "In our tests on 21 metals, its reflectance near 633 nm missed the measured one by 4 percentage points in the median, but by 19 to 28 in copper, TiN and AuAl₂, and in an earlier test by 38 in VN."}, "notes": ["The spectrum is that of independent particles, without local fields or spin–orbit coupling. The free electrons' damping isn't calculated, but taken as 0.1 eV. The transitions between bands are smeared by 0.1 eV, and their lifetimes, which would smooth peaks and dips, are left out.", "A reflectance is a flat surface's at normal incidence, and the colour is that of its mirror reflection in daylight. They and ε are means over polarisations. The film is free-standing and has that mean ε, and the sunlight is AM1.5G. The sphere is far smaller than the wavelength, and a value for a range is a mean over photon energy.", "These are the figures of the magnetic order that is given, and can change much with that order. The plasma energy and colour can be far off if the moments are false.", "The lowest plasmon is taken as the first energy at which ε₁ rises through zero with an ε₂ under 2, or under 5 if that zero is sharp.", "The remaining notes are on the crystal's structure and ground state.", "r²SCAN can give a metal moments that are too large, or that the real one lacks, and can choose the wrong order."], "values": {"unscreened_plasma_energy_of_free_electrons_eV": 5.23, "least_unscreened_plasma_energy_over_polarisations_eV": 5.05, "polarisation_of_plasmon_and_onset": "none, as they are those of the mean ε", "lowest_plasmon_eV": null, "interband_onset_eV": null, "reflectance_percent": {"450 nm": 56, "550 nm": 57, "633 nm": 61, "650 nm": 61}, "permittivity_at_633_nm": {"ε1": -6.0, "ε2": 23}, "interband_ε2": {"0.5 eV": 49, "0.75 eV": 35, "1 eV": 37, "1.25 eV": 31, "1.5 eV": 30, "2 eV": 21, "3 eV": 16, "5 eV": 8.0}, "plasmonic_quality_−ε1/ε2_at_633_nm": 0.26, "colour_CIELAB": {"L*": 80, "a*": 2, "b*": 1, "C*": 3}, "sunlight_absorbed_by_an_opaque_piece_percent": 37, "daylight_through_a_10_nm_film_percent": 22, "width_of_hyperbolic_range_eV": 0.0, "absorption_of_a_small_sphere_in_water_um2_per_um3": {"400 to 700 nm": 14, "700 to 1350 nm": 4.5}, "mean_interband_ε2_from_800_to_2500_nm": 35}, "structure": {"origin_choice": 2, "cell": {"a": 4.087, "b": 5.049, "c": 4.361}, "sites": [["Mn", "2a", 0.25, 0.25, 0.1646], ["Ni", "2b", 0.25, 0.75, 0.1842], ["Ni", "4e", 0.25, 0.0017, 0.6666]], "relaxed_in": "r²SCAN", "starting_structure": "a calculated one from the Alexandria database"}, "ground_state": {"method": "r²SCAN", "program": "dft", "energy_above_hull_meV_per_atom": 72, "magnetic_order": "ferromagnetic"}, "notes_on_the_results": {"notes": ["The free electrons' plasma energy is 5.23 eV (5.1 along a, 5.5 along b and 5.1 along c). The mean ε₁ first rises through zero at 9.82 eV, but with an ε₂ of 2.2 that is too damped to count as a plasmon. With such a loss a zero counts only if its width is under a fifth of its energy, and this one's width is 8.01 eV. The mean ε has no plasmon up to 24 eV.", "Up to 8 eV, the mean ε₂ of the transitions between bands has a local peak of 3.3 at 7.4 eV. It is already over 1 at 0.3 eV, the lowest energy that is looked at, so no onset is given.", "At 633 nm, depending on the polarisation, it reflects 63% along a, 59% along b and 61% along c, a contrast of 3 points by the unrounded values.", "The absorption of a small sphere of it in water has no strong, clear peak between 0.5 and 5 eV, but rises to 65 μm² per μm³ by 5 eV. The sphere's plasmon needs ε₁ near −3.5 and a small ε₂.", "From 2.19 eV to 2.63 eV, ε₁ is negative for one polarisation and positive for another. But to count as hyperbolic it has to be larger in size than ε₂ in both, and no such range is 0.05 eV wide. Within that stretch it comes nearest at 2.52 eV, where ε is −4.3 + 15i along a, 2.9 + 21i along b and −3.6 + 17i along c.", "The remaining notes are on the crystal's structure and ground state.", "The crystal lies 72 meV per atom above another structure of this formula, a measured one (COD 1523338) in space group Pm-3m."]}, "run_times": {"this_property": ["r²SCAN single point with independent-particle optics (8 atoms, 960 k-points, 480-point k-mesh for the optics, 146 bands, k·p interpolation between the k-points, spin-polarised): 2.1 min on 16 vCPUs (AMD EPYC)."]}}